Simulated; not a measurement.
{"material": "amorphous SiO₂/largely crystalline HfO₂ with an oxide layer of 75% Te and 25% Ga", "family": "dipole layers between amorphous silica and largely crystalline hafnia", "design": {"dopant": "Ga", "codopant": "Te", "share": 75}, "added_cations_1e14_per_cm2": {"Ga": 1.81, "Te": 5.44}, "method": "Learned potentials made this structure. NEP89 quenched the two films, and PET-MAD relaxed them, and then, with every mass set to 25 u, melted the middle of the stack at 5000 K, held it at 3200 K for 4.5 ps, cooled it to 1400 K in 9 ps and then to 100 K, and relaxed it. r²SCAN at 500 eV (PAW, Γ point, dipole correction) then relaxed it for up to 12 steps, towards 0.12 eV/Å. Atoms tagged 0 stayed where the potentials put them, and those tagged 2 moved as one body. The undoped stacks' and crystalline oxides' values were calculated beforehand in the DFT code, with the same PAW files. A threshold shift is the vacuum step of a blank, which is the same stack with a layer of HfO₂, less this stack's.", "check_against_measurements": "This method missed its check: for six elements, differences between mean shifts were 0.32 V off, where 0.25 was allowed and predicting no change gives 0.44. That supports a large change's direction, and not its size. The other quantities are unchecked. No measured shift was compared for Ga. No measured shift was compared for Te.", "limits": "There is no silicon channel, gate metal or fixed charge, and the layer was put at the interface by hand. The potentials have no explicit long-range electrostatics. PET-MAD's energies favour large dipoles more than r²SCAN's do, so it probably exaggerates differences between layers. The slab's free faces can set its gap. The melt's height is fixed by an assumed volume for each oxide, which the added thickness mostly repeats.", "note": "This is one small glass. Its step scatters from glass to glass by 0.6 to 1.2 V, depending on the layer, so only the mean of many is a prediction. A state's shares are as the DFT code divides it among the atoms, and another division would give other shares.", "zero_of_the_shifts": "The blank only adds HfO₂ to HfO₂, which should shift nothing, yet its vacuum step lies 0.26 ± 0.05 V from that of the stack with no layer, for an unknown cause. So the zero of these shifts is unsure by about that much, and those from the blank were mostly more negative than the measured ones.", "threshold_shift_of_all_cells_V": {"mean": -0.64, "standard_error": 0.068, "cells": 127, "mean_from_the_stack_with_no_layer": -0.374}, "r2SCAN": {"vacuum_step_hafnia_less_silica_eV": -0.321, "slab_gap_eV": 3.223, "highest_filled_state_shares": {"Si": 0.0, "O": 0.95, "Hf": 0.05, "Te": 0.0, "Ga": 0.0}, "lowest_empty_state_shares": {"Si": 0.0, "O": 0.41, "Hf": 0.08, "Te": 0.51, "Ga": 0.01}, "threshold_shift_V": -1.28, "largest_force_left_eV_per_angstrom": 0.27, "dopants": {"Ga": {"effective_coordination_number": 3.94, "oxygen_bond_angstrom": 1.841, "share_of_its_oxygens_on_Si": 0.12, "share_of_its_oxygens_on_Hf": 0.75}, "Te": {"effective_coordination_number": 3.5, "oxygen_bond_angstrom": 1.935, "share_of_its_oxygens_on_Si": 0.05, "share_of_its_oxygens_on_Hf": 0.68}}, "Si_O_Si_bridges": 47, "oxygens_on_one_Si": 2, "O_O_bonds": 0}, "structure_from_the_learned_potentials": {"cell_angstrom": [10.5, 10.5, 30.0], "elements": "Si Si Si Si O Si O O O O O O O O Si O Si O O O O Si Si O Si O Si Si O Si O Si O O Si O O Si Si O Si O O O Si O Si O O O O O O O O Si O O O Si O O O O O O Si O O O Si O O O O Hf Hf Hf O O Hf O Hf O Hf O O Hf O O Hf Hf O O Hf Hf O O Hf Hf O O O O Hf O O Hf O Hf O O Hf O O O O O O O Hf O O O O Hf Hf O O O O O Hf Hf O O O O O O O O Hf Hf Te O Te O Te Te O Ga Te O O O O Te O O O O O O O O Ga", "tags": "10110101010010101001100110010000001010010001110011011111001011010101111012222222211112211112212111111122111221212121221211121121221112221212222211111111111111111111111", "positions_angstrom": [[5.403, 9.802, 12.995], [0.029, 0.477, 6.408], [4.32, 1.176, 11.116], [1.416, 1.071, 10.078], [0.359, 4.674, 5.769], [9.34, 2.502, 11.173], [9.82, 3.483, 7.791], [8.664, 1.158, 11.828], [0.684, 6.24, 7.979], [6.824, 9.656, 12.139], [0.181, 1.954, 5.757], [3.672, 9.9, 8.06], [10.21, 7.558, 10.265], [10.15, 7.222, 5.78], [4.484, 3.871, 9.711], [7.643, 7.976, 5.858], [10.317, 6.206, 9.339], [6.54, 6.491, 7.656], [8.519, 3.264, 5.488], [4.964, 0.016, 10.166], [0.93, 3.499, 17.34], [5.299, 6.483, 8.668], [2.772, 0.63, 7.459], [2.522, 3.342, 15.335], [8.291, 10.085, 11.546], [7.267, 3.893, 7.71], [9.726, 9.904, 8.929], [2.09, 5.147, 11.178], [4.418, 3.445, 8.159], [9.18, 8.419, 6.284], [9.658, 9.838, 5.609], [4.358, 3.107, 6.589], [4.987, 6.878, 5.577], [2.139, 1.494, 8.687], [10.414, 4.809, 12.988], [1.559, 10.446, 6.617], [4.192, 8.692, 12.628], [0.732, 6.16, 6.349], [6.57, 6.749, 6.068], [5.24, 7.99, 9.292], [3.713, 6.039, 6.24], [9.44, 8.628, 7.904], [3.912, 6.239, 7.844], [4.946, 2.603, 10.64], [4.25, 9.265, 9.422], [1.394, 8.313, 12.324], [8.556, 4.02, 8.665], [9.779, 0.637, 7.853], [4.806, 0.784, 12.621], [10.045, 6.395, 12.651], [2.232, 6.563, 5.847], [0.329, 2.129, 10.627], [5.38, 5.254, 9.756], [9.355, 9.028, 12.247], [8.413, 3.068, 9.96], [10.38, 7.805, 11.888], [7.074, 5.351, 5.417], [8.817, 5.601, 8.988], [9.468, 3.74, 12.201], [9.993, 3.36, 6.18], [0.731, 5.276, 10.3], [2.682, 1.052, 11.115], [3.708, 4.437, 5.892], [0.592, 10.16, 9.821], [3.584, 1.677, 6.5], [1.503, 4.592, 12.589], [7.146, 3.866, 6.086], [3.025, 4.164, 10.334], [2.987, 8.77, 10.301], [8.448, 9.922, 9.934], [2.921, 8.077, 11.756], [5.812, 2.971, 5.855], [0.754, 0.277, 20.926], [0.784, 6.659, 24.53], [7.788, 6.658, 24.523], [4.287, 0.04, 23.052], [6.037, 2.704, 24.153], [7.787, 0.042, 23.054], [6.037, 4.175, 22.76], [9.539, 6.703, 22.567], [9.536, 2.704, 24.159], [9.314, 3.263, 19.432], [2.664, 2.291, 17.269], [7.826, 0.682, 20.893], [2.622, 1.847, 20.517], [6.038, 6.702, 22.567], [9.538, 4.175, 22.769], [5.566, 0.562, 17.148], [4.529, 7.818, 19.994], [4.16, 5.437, 20.773], [8.05, 9.43, 19.09], [7.788, 5.29, 23.05], [7.783, 3.852, 24.58], [9.535, 0.417, 18.894], [0.787, 5.292, 23.055], [7.904, 4.642, 19.05], [5.816, 9.702, 14.572], [7.492, 8.509, 20.711], [0.7, 4.293, 19.324], [4.701, 3.996, 19.246], [7.049, 2.102, 17.171], [6.539, 3.424, 14.821], [2.534, 1.455, 22.57], [2.536, 9.428, 22.769], [9.649, 1.611, 20.522], [4.371, 4.108, 17.03], [2.229, 8.708, 19.94], [0.785, 0.042, 23.056], [6.039, 1.452, 22.57], [6.3, 6.989, 20.46], [2.533, 6.706, 22.572], [6.262, 10.485, 19.01], [4.287, 5.29, 23.051], [7.703, 5.497, 20.829], [4.289, 6.657, 24.525], [8.074, 1.034, 14.752], [9.536, 9.426, 22.764], [4.288, 3.85, 24.578], [4.152, 0.206, 20.78], [6.038, 9.424, 22.763], [5.913, 1.422, 20.421], [5.938, 5.578, 18.86], [4.372, 2.78, 20.907], [0.786, 1.409, 24.53], [4.159, 9.744, 17.593], [0.8, 9.82, 19.085], [2.537, 2.704, 24.156], [4.391, 1.746, 15.819], [7.785, 9.1, 24.58], [0.784, 9.102, 24.581], [9.899, 8.392, 19.025], [1.061, 5.502, 20.921], [2.61, 6.767, 20.445], [2.536, 7.954, 24.157], [4.288, 9.099, 24.579], [0.787, 3.852, 24.583], [1.49, 8.867, 17.298], [7.787, 1.409, 24.529], [1.546, 0.924, 16.131], [4.286, 1.408, 24.524], [2.537, 4.176, 22.766], [9.536, 1.455, 22.573], [6.037, 7.952, 24.153], [9.536, 7.953, 24.153], [8.05, 2.671, 15.713], [0.856, 2.808, 20.75], [6.537, 6.657, 16.879], [7.634, 5.128, 16.999], [0.205, 6.958, 17.477], [4.522, 3.572, 15.192], [4.543, 1.884, 18.465], [3.955, 9.43, 19.374], [1.371, 9.674, 15.568], [2.991, 6.468, 11.516], [6.582, 3.163, 19.64], [2.671, 3.533, 19.108], [1.283, 6.199, 16.029], [7.902, 9.475, 15.042], [9.751, 5.533, 18.523], [7.351, 9.856, 16.826], [10.225, 4.415, 14.526], [7.737, 7.482, 15.622], [7.238, 7.59, 18.409], [10.011, 9.485, 15.58], [2.033, 0.968, 18.736], [1.678, 6.294, 18.618], [1.075, 4.421, 15.725]]}, "structure_after_r2SCAN": {"cell_angstrom": [10.5, 10.5, 30.0], "elements": "Si Si Si Si O Si O O O O O O O O Si O Si O O O O Si Si O Si O Si Si O Si O Si O O Si O O Si Si O Si O O O Si O Si O O O O O O O O Si O O O Si O O O O O O Si O O O Si O O O O Hf Hf Hf O O Hf O Hf O Hf O O Hf O O Hf Hf O O Hf Hf O O Hf Hf O O O O Hf O O Hf O Hf O O Hf O O O O O O O Hf O O O O Hf Hf O O O O O Hf Hf O O O O O O O O Hf Hf Te O Te O Te Te O Ga Te O O O O Te O O O O O O O O Ga", "tags": "10110101010010101001100110010000001010010001110011011111001011010101111012222222211112211112212111111122111221212121221211121121221112221212222211111111111111111111111", "positions_angstrom": [[5.374, 9.778, 12.933], [0.029, 0.477, 6.408], [4.297, 1.172, 11.111], [1.401, 1.08, 10.077], [0.359, 4.674, 5.769], [9.334, 2.514, 11.204], [9.82, 3.483, 7.791], [8.66, 1.164, 11.862], [0.684, 6.24, 7.979], [6.804, 9.676, 12.089], [0.181, 1.954, 5.757], [3.672, 9.9, 8.06], [10.217, 7.573, 10.239], [10.15, 7.222, 5.78], [4.47, 3.871, 9.711], [7.643, 7.976, 5.858], [10.314, 6.208, 9.338], [6.54, 6.491, 7.656], [8.519, 3.264, 5.488], [4.933, 0.004, 10.164], [0.732, 4.173, 17.585], [5.299, 6.483, 8.668], [2.772, 0.63, 7.459], [2.424, 4.236, 15.633], [8.279, 10.092, 11.542], [7.267, 3.893, 7.71], [9.726, 9.904, 8.929], [2.059, 5.127, 11.175], [4.418, 3.445, 8.159], [9.18, 8.419, 6.284], [9.658, 9.838, 5.609], [4.358, 3.107, 6.589], [4.987, 6.878, 5.577], [2.139, 1.494, 8.687], [10.401, 4.846, 13.014], [1.559, 10.446, 6.617], [4.183, 8.662, 12.555], [0.732, 6.16, 6.349], [6.57, 6.749, 6.068], [5.24, 7.99, 9.288], [3.713, 6.039, 6.24], [9.44, 8.628, 7.904], [3.912, 6.239, 7.844], [4.932, 2.591, 10.618], [4.233, 9.252, 9.419], [1.377, 8.33, 12.294], [8.556, 4.02, 8.665], [9.779, 0.637, 7.853], [4.77, 0.762, 12.603], [10.029, 6.407, 12.594], [2.232, 6.563, 5.847], [0.311, 2.132, 10.63], [5.374, 5.251, 9.753], [9.34, 9.037, 12.231], [8.419, 3.093, 9.983], [10.367, 7.824, 11.868], [7.074, 5.351, 5.417], [8.817, 5.601, 8.988], [9.469, 3.718, 12.274], [9.993, 3.36, 6.18], [0.707, 5.252, 10.286], [2.659, 1.054, 11.115], [3.708, 4.437, 5.892], [0.59, 10.165, 9.814], [3.584, 1.677, 6.5], [1.472, 4.581, 12.584], [7.146, 3.866, 6.086], [3.009, 4.156, 10.331], [2.954, 8.738, 10.256], [8.448, 9.954, 9.927], [2.89, 8.064, 11.722], [5.812, 2.971, 5.855], [0.617, 1.057, 21.128], [0.643, 7.447, 24.738], [7.646, 7.446, 24.731], [4.146, 0.828, 23.261], [5.895, 3.492, 24.361], [7.645, 0.83, 23.262], [5.895, 4.963, 22.968], [9.397, 7.491, 22.776], [9.394, 3.492, 24.368], [9.166, 4.054, 19.696], [2.526, 3.041, 17.492], [7.681, 1.473, 21.124], [2.478, 2.629, 20.732], [5.896, 7.49, 22.776], [9.396, 4.963, 22.977], [5.425, 1.379, 17.365], [4.389, 8.612, 20.21], [4.007, 6.233, 20.983], [7.906, 10.182, 19.319], [7.646, 6.078, 23.258], [7.641, 4.64, 24.788], [9.373, 1.19, 19.114], [0.646, 6.08, 23.264], [7.742, 5.387, 19.254], [5.741, 9.639, 14.501], [7.316, 9.317, 20.937], [0.558, 5.05, 19.546], [4.545, 4.794, 19.469], [7.002, 2.847, 17.36], [6.41, 4.245, 15.024], [2.392, 2.243, 22.779], [2.394, 10.216, 22.977], [9.504, 2.383, 20.739], [4.321, 4.985, 17.282], [2.079, 9.483, 20.11], [0.643, 0.83, 23.264], [5.897, 2.24, 22.778], [6.158, 7.768, 20.682], [2.391, 7.494, 22.78], [6.174, 11.322, 19.192], [4.145, 6.078, 23.26], [7.546, 6.27, 21.03], [4.147, 7.445, 24.734], [6.995, 1.577, 14.913], [9.394, 10.214, 22.972], [4.146, 4.637, 24.787], [4.015, 0.984, 20.976], [5.896, 10.212, 22.972], [5.776, 2.209, 20.641], [5.79, 6.381, 19.075], [4.226, 3.563, 21.118], [0.645, 2.197, 24.739], [4.014, 10.584, 17.82], [0.632, 10.598, 19.279], [2.395, 3.492, 24.364], [4.279, 2.612, 16.047], [7.644, 9.888, 24.789], [0.642, 9.89, 24.789], [9.749, 9.159, 19.304], [0.921, 6.294, 21.108], [2.462, 7.556, 20.65], [2.394, 8.742, 24.365], [4.146, 9.887, 24.788], [0.645, 4.64, 24.791], [1.207, 9.809, 17.4], [7.645, 2.197, 24.738], [1.517, 1.787, 16.197], [4.144, 2.195, 24.733], [2.395, 4.964, 22.975], [9.394, 2.243, 22.782], [5.896, 8.74, 24.361], [9.394, 8.741, 24.362], [7.777, 3.136, 15.704], [0.719, 3.588, 20.97], [6.43, 7.411, 17.118], [7.478, 5.871, 17.225], [-0.008, 7.688, 17.702], [4.387, 4.449, 15.47], [4.386, 2.691, 18.677], [3.792, 10.21, 19.576], [0.904, 10.631, 15.726], [2.952, 6.454, 11.502], [6.422, 3.936, 19.826], [2.523, 4.321, 19.309], [0.738, 6.809, 16.165], [7.614, 10.065, 15.193], [9.596, 6.296, 18.718], [6.975, 10.44, 16.937], [10.184, 4.616, 14.571], [7.723, 8.17, 15.891], [7.153, 8.326, 18.643], [9.595, 10.92, 15.989], [1.877, 1.749, 18.942], [1.529, 7.08, 18.764], [0.784, 5.021, 15.944]]}, "run_times": ["melt and quench of 2 cells with the learned potential PET-MAD, 64 runs (167 atoms): 2,304 to 5,700 s each on 4 vCPUs (AMD EPYC, Intel Xeon).", "r²SCAN relaxation, 128 runs (167 atoms): 124 to 1,288 s each on 16 vCPUs (AMD EPYC, Intel Xeon).", "HSE06 single point, 3 runs (167 atoms): 437 to 602 s each on 16 vCPUs (AMD EPYC)."]}